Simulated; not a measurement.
{"formula": "Ca4ZrTi3Si4O20", "space_group": "P-1", "property": "dielectric response", "method": {"name": "r²SCAN perturbation theory, at 0 K", "program": "dft", "known_error": "In our tests against measurements, in r²SCAN, electronic permittivities under 5, in transition metals' compounds, were typically 10% off (4 crystals), and static ones from 20 to 40 were 16% off (20, mostly measured at room temperature)."}, "notes": ["But for a few atoms, the crystal's cell is nearly 2 copies of a smaller one. The smaller cell's bands and phonon branches are folded into this one's zone, so a gap may be direct, or a state or mode lie at Γ, only by that folding.", "The indices and the reflectance, at normal incidence, hold well below the gap and above the vibrations, and the polarisability is by Clausius and Mossotti's relation. A single permittivity is a mean over directions, and the single index and the reflectance follow from the mean electronic permittivity. The principal indices are listed lowest first, and the birefringence is their spread.", "Tensors have x along a and y in the plane of a and b, and a Born tensor is that of the atom at its site's listed position, with a row for each direction of the field. An element's sites are numbered in the structure's order.", "The listed frequencies are harmonic, at Γ and transverse, with each degenerate set given once. Stability away from Γ wasn't calculated.", "The remaining notes are on the crystal's structure and ground state.", "In a wide-gap oxide of Ti, V, Nb, Ta, Mo or W, the gap in r²SCAN is typically 0 to 15% below the measured edge of absorption, by our tests."], "values": {"static_permittivity": 27.1, "electronic_permittivity": 3.91, "ionic_permittivity": 23.2, "refractive_index": 1.98, "principal_refractive_indices": [1.914, 1.929, 2.086], "birefringence": 0.173, "reflectance_below_the_gap": 0.108, "electronic_polarisability_Å3_per_formula_unit": 44.4, "static_permittivity_tensor": [[17.5, 5.8, 7.4], [5.8, 20.7, 12.0], [7.4, 12.0, 43.1]], "electronic_permittivity_tensor": [[3.72, 0, 0.07], [0, 3.74, 0.2], [0.07, 0.2, 4.28]], "born_charges_e": [{"site": "Ca1", "mean": 2.43, "tensor": [[2.68, -0.09, -0.11], [-0.08, 2.54, -0.09], [-0.1, -0.12, 2.06]]}, {"site": "Ca2", "mean": 2.48, "tensor": [[2.57, -0.13, -0.11], [-0.18, 2.65, -0.06], [-0.23, -0.07, 2.23]]}, {"site": "Zr", "mean": 5.95, "tensor": [[4.71, 0.02, 0.45], [0.5, 5.11, 0.87], [0.73, -0.22, 8.04]]}, {"site": "Ti1", "mean": 5.9, "tensor": [[4.84, 0.08, 0.75], [0.65, 5.43, 0.97], [1.39, -0.06, 7.44]]}, {"site": "Ti2", "mean": 5.77, "tensor": [[5.12, 0.44, 0.49], [0.07, 5.04, 1.11], [-0.65, 1.29, 7.15]]}, {"site": "Si1", "mean": 3.61, "tensor": [[3.76, -0.28, -0.38], [-0.35, 3.5, -0.54], [0.21, 0.18, 3.57]]}, {"site": "Si2", "mean": 3.57, "tensor": [[3.7, -0.33, -0.6], [-0.36, 3.72, -0.65], [0.16, 0.17, 3.28]]}, {"site": "O1", "mean": -2.2, "tensor": [[-2.66, 0.41, -0.69], [0.29, -2.01, 0.33], [-0.71, 0.27, -1.93]]}, {"site": "O2", "mean": -2.27, "tensor": [[-3.04, -0.64, 0.86], [-0.58, -1.93, 0.48], [0.63, 0.25, -1.86]]}, {"site": "O3", "mean": -2.98, "tensor": [[-1.84, 0.1, -0.83], [0.11, -1.96, -1.48], [-0.74, -1.43, -5.15]]}, {"site": "O4", "mean": -2.29, "tensor": [[-1.66, -0.07, 0.25], [-0.15, -3.03, 0.95], [0.16, 0.93, -2.17]]}, {"site": "O5", "mean": -2.14, "tensor": [[-2.18, 0.49, 0.52], [0.55, -2.37, -0.53], [0.41, -0.56, -1.87]]}, {"site": "O6", "mean": -2.19, "tensor": [[-2.1, 0.39, 0.53], [0.52, -2.28, -0.58], [0.61, -0.62, -2.19]]}, {"site": "O7", "mean": -2.28, "tensor": [[-1.73, -0.17, 0.31], [-0.22, -3.3, 0.98], [0.12, 0.82, -1.83]]}, {"site": "O8", "mean": -3.04, "tensor": [[-1.9, 0.02, -1.02], [-0.05, -1.93, -1.56], [-1.08, -1.48, -5.28]]}, {"site": "O9", "mean": -2.24, "tensor": [[-2.93, -0.57, 0.76], [-0.47, -1.91, 0.41], [0.73, 0.27, -1.89]]}, {"site": "O10", "mean": -2.15, "tensor": [[-2.55, 0.38, -0.57], [0.31, -2.01, 0.35], [-0.58, 0.25, -1.87]]}], "infrared_active_frequencies_cm-1": [75, 90, 97, 139, 144, 153, 166, 174, 205, 218, 224, 239, 253, 263, 265, 273, 284, 291, 297, 302, 316, 320, 331, 344, 353, 363, 399, 404, 421, 454, 472, 484, 491, 525, 536, 544, 552, 566, 581, 727, 832, 845, 864, 871, 891, 893, 913, 990], "permittivity_that_each_adds": [1.54, 1.46, 0.83, 5.62, 0.47, 0.38, 0.21, 1.29, 1.38, 1.46, 0.26, 0.08, 0.3, 0.13, 0.09, 0.11, 0.48, 0.31, 1.69, 0.84, 0.03, 1.02, 0.13, 0.07, 0.13, 0.03, 0.23, 0.1, 0.04, 0.02, 1.44, 0.01, 0.1, 0.01, 0.0, 0.01, 0.05, 0.03, 0.06, 0.01, 0.29, 0.04, 0.07, 0.07, 0.09, 0.11, 0.08, 0.0], "other_optical_frequencies_cm-1": [79, 86, 93, 129, 147, 161, 178, 193, 216, 226, 235, 248, 260, 274, 288, 300, 314, 322, 330, 333, 341, 352, 364, 380, 398, 421, 441, 483, 506, 525, 535, 547, 558, 568, 573, 729, 751, 835, 851, 874, 890, 903, 928, 983, 1004], "highest_polar_longitudinal_frequency_cm-1": 1020}, "structure": {"cell": {"a": 5.425, "b": 5.526, "c": 13.159, "alpha": 92.05, "beta": 92.8, "gamma": 106.16}, "sites": [["Ca", "2i", 0.0343, 0.6913, 0.372], ["Ca", "2i", 0.4828, 0.811, 0.1501], ["Zr", "1a", 0, 0, 0], ["Ti", "1h", 0.5, 0.5, 0.5], ["Ti", "2i", 0.2501, 0.2476, 0.2541], ["Si", "2i", 0.1946, 0.5588, 0.8676], ["Si", "2i", 0.3065, 0.9455, 0.62], ["O", "2i", 0.0901, 0.5037, 0.1937], ["O", "2i", 0.0954, 0.9541, 0.7047], ["O", "2i", 0.2185, 0.059, 0.1334], ["O", "2i", 0.2135, 0.3379, 0.9433], ["O", "2i", 0.2453, 0.6764, 0.5542], ["O", "2i", 0.2576, 0.8277, 0.932], ["O", "2i", 0.2901, 0.1719, 0.5461], ["O", "2i", 0.3023, 0.4417, 0.3771], ["O", "2i", 0.4003, 0.5462, 0.7816], ["O", "2i", 0.4125, 0.9919, 0.3172]], "relaxed_in": "r²SCAN", "starting_structure": "a calculated one from the Materials Project"}, "ground_state": {"method": "r²SCAN", "program": "dft", "energy_above_hull_meV_per_atom": 6, "magnetic_order": "none"}, "notes_on_the_results": {"notes": ["Of the 23.2 that the ions add to the mean permittivity, 5.62 comes from the vibration at 139 cm⁻¹ (kinetic energy 36% Ti, 25% Zr, 20% O and 14% Ca). The lowest vibration that adds 0.1 or more is at 75 cm⁻¹ (62% Ca and 18% O), and adds 1.54. The polar vibrations' mean frequency, weighted by what each adds and taken over inverse squares, is 147 cm⁻¹.", "The lowest optical vibration's kinetic energy is 62% Ca and 18% O, and the highest one's 67% O and 29% Si.", "The structure's symmetry forbids piezoelectricity."]}, "run_times": {"this_property": ["r²SCAN DFPT Γ-point phonons, permittivity and Born charges with their ground state (32 atoms, 30 k-points, further k-points of its own for the field's response): 7 s on one H100 GPU."]}}